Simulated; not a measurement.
{"formula": "Sr3Cu2RhO9", "space_group": "P-3m1", "property": "band gap", "method": {"name": "HSE06, without phonons or spin–orbit coupling", "program": "dft", "known_error": "In our tests on 44 magnetic insulators of 3d metals, HSE06 missed the measured gap, mostly an edge of absorption, by 0.7 eV on average, and was usually too wide."}, "notes": ["Whether the gap is direct is judged in the zone of the magnetic cell, which is twice as large as the crystal's primitive cell and folds its bands.", "The remaining notes are on the crystal's structure and ground state.", "r²SCAN can choose the wrong magnetic order, or give one to a crystal that really has none."], "caution": "Some of these results are doubtful; see the notes after them.", "values": {"band_gap_eV": 1.02, "gap_type": "indirect", "least_direct_gap_eV": 1.11}, "structure": {"cell": {"a": 5.476, "c": 6.751}, "sites": [["Sr", "1a", 0, 0, 0], ["Sr", "2d", "1/3", "2/3", 0.3238], ["Cu", "2d", "1/3", "2/3", 0.8426], ["Rh", "1b", 0, 0, 0.5], ["O", "3e", 0.5, 0, 0], ["O", "6i", 0.1655, 0.8345, 0.6636]], "relaxed_in": "r²SCAN", "starting_structure": "a calculated one from the Alexandria database"}, "ground_state": {"method": "r²SCAN", "program": "dft", "energy_above_hull_meV_per_atom": 48, "band_gap_eV": 0.2, "magnetic_order": "antiferromagnetic"}, "notes_on_the_results": {"notes": ["HSE06 can hold up moments and open a false gap in a compound of a 4d or 5d metal that is really a metal, as many ruthenates and molybdates are.", "The remaining notes are on the crystal's structure and ground state.", "The ground state leaves out spin–orbit coupling, which is strong on Rh, and can change or remove the moments, and with them the order and any gap."]}, "run_times": {"this_property": ["HSE06 single point with band energies (30 atoms, 36 k-points, bands at 5 k-points, spin-polarised): 3.0 min on 16 vCPUs (Intel Xeon)."]}}